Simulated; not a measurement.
{"formula": "MnRh4Ir", "space_group": "Cmmm", "property": "relaxed structure and formation energy", "method": {"name": "r²SCAN", "program": "our DFT code", "known_error": "On magnetic metals in our tests, it missed measured formation enthalpies by 0.08 eV per atom and volumes by 2% on average. Its competing phases and elements may have used any of our builds. Put on one zero, their energies agreed within 0.13 meV per atom in nine of ten, but about one magnetic run in fifty ended in another state."}, "notes": ["A learned potential took the relaxation's first steps, and DFT finished it. No distortion of lower symmetry was looked for, except any that an order of spins or orbitals brings, so the crystal may be unstable against one.", "The values with spin–orbit coupling rest on a further run, with no atom moved and the spins started along c. All the others leave it out.", "The hull is built from a list of measured and predicted phases of these elements, in the same method. Most of those were relaxed by a learned potential and then loosely by DFT, which in a few left the potential's cell as it was.", "In our tests the cohesive energies of 22 transition metals missed by 0.4 eV per atom on average, and a compound carries its elements' errors in proportion.", "The states at the Fermi level are averaged over about 0.1 eV.", "A label such as Rh1 counts that element's sites, in the structure's order.", "The formation energy is relative to antiferromagnetic δ-Mn (lower in r²SCAN than its usual form), fcc Rh and fcc Ir.", "Our list of phases has no other structure of this formula, so none was compared.", "r²SCAN can give a metal moments that are too large, or that the real one lacks, and can choose the wrong order."], "structure": {"cell": {"a": 3.799, "b": 11.443, "c": 3.793}, "sites": [["Mn", "2a", 0, 0, 0], ["Rh", "4i", 0, 0.3331, 0], ["Rh", "4j", 0, 0.1653, 0.5], ["Ir", "2c", 0.5, 0, 0.5]], "relaxed_in": "r²SCAN", "before_relaxation": {"source": "a calculated one from the Alexandria database", "space_group": "Cmmm", "cell": {"a": 3.823, "b": 11.468, "c": 3.819}, "sites": [["Mn", "2a", 0, 0, 0], ["Rh", "4i", 0, 0.3355, 0], ["Rh", "4j", 0, 0.1635, 0.5], ["Ir", "2c", 0.5, 0, 0.5]]}}, "values": {"formation_energy_eV_per_atom": -0.156, "energy_above_hull_meV_per_atom": 14, "cohesive_energy_eV_per_atom": 5.51, "band_gap_eV": 0.0, "states_at_fermi_level_per_eV_per_atom": 0.95, "unenhanced_sommerfeld_coefficient_mJ_per_K2_per_mol_of_atoms": 2.24, "density_g_per_cm3": 13.27, "volume_Å3_per_atom": 13.74, "magnetic_order": "ferromagnetic", "kind_of_order_is_decided_in_this_method": true, "net_moment_μB_per_formula_unit": 2.0, "formation_energy_with_spin_orbit_eV_per_atom": -0.16, "band_gap_with_spin_orbit_eV": 0.0, "states_at_fermi_level_with_spin_orbit_per_eV_per_atom": 0.95, "dimensions_of_bonding": 3, "is_polar": false, "nearest_neighbours_Å": {"Mn–Rh": 2.68, "Rh–Ir": 2.68, "Rh–Rh": 2.68}, "neighbours": {"Mn": "8 Rh (4 at 2.68 and 4 at 2.69 Å) and 4 Ir at 2.68 Å [cuboctahedron]", "Rh1": "8 Rh (4 at 2.68, 2 at 2.69 and 2 at 2.70 Å), 2 Ir at 2.69 Å and 2 Mn at 2.69 Å [cuboctahedron]", "Rh2": "2 Mn at 2.68 Å, 2 Ir at 2.68 Å and 8 Rh (4 at 2.68, 2 at 2.70 and 2 at 2.71 Å) [cuboctahedron]", "Ir": "8 Rh (4 at 2.68 and 4 at 2.69 Å) and 4 Mn at 2.68 Å [cuboctahedron]"}, "shortest_distances_of_other_pairs_Å": {"Mn–Mn": 3.79, "Ir–Ir": 3.79}, "lowest_mixture_of_other_formulas": [{"formula": "MnRh7", "space_group": "Fm-3m", "share_of_atoms": 0.593, "formation_energy_eV_per_atom": -0.129, "structure_is_by_analogy": true}, {"formula": "Rh2Ir", "space_group": "Immm", "share_of_atoms": 0.222, "formation_energy_eV_per_atom": -0.025, "structure_is_from": "Alexandria"}, {"formula": "MnIr", "space_group": "P4/mmm", "share_of_atoms": 0.185, "formation_energy_eV_per_atom": -0.471, "structure_is_by_analogy": true}], "energy_above_that_mixture_meV_per_atom": 14}, "repeats": [{"of": "relaxation and ground state", "report": ["VASP relaxed MnRh₄Ir again in r²SCAN, from our DFT code's structure but with its own starting spins, with VASP's own PAW files and energies of the elements. Our DFT code's values are in brackets.", "It has space group Cmmm, with a = 3.800 Å (3.799 Å), b = 11.447 Å (11.443 Å), c = 3.792 Å (3.793 Å), and no atom shifted by more than 0.001 Å within the cell.", "Formation energy: −0.156 eV per atom (−0.156).", "Volume: 13.74 Å³ per atom (13.74).", "Gap: 0.00 eV (0.00).", "Net moment: 1.98 μB per formula unit (2.00).", "Largest site moment: 3.55 μB (3.54).", "Magnetism: ferromagnetic, with a net moment of 1.98 μB per formula unit (μ₀M = 0.280 T). The moments within atomic spheres, whose radii are about 0.4 of each atom's shortest bond and so grow with it, are Mn 3.55, Rh1 −0.40, Rh2 −0.30, Ir −0.19 μB. The opposed moments on Rh are too small to count in the order's name, and over 0.5 μB they would make it ferrimagnetic.", "This is the lowest state found from eight collinear starts. On the structure relaxed from parallel spins, rougher runs with fewer k-points give the states these energies in meV per Mn, by the share of Mn–Mn pairs that are opposed: parallel, 0; all at 3.79 Å and half at 6.04 Å, +52; 1/4 at 3.79 Å and none at 6.04 Å, +62; half at 3.79 Å and none at 6.04 Å, +65. With each relaxed and with the full k-points, the best other state lies 44 meV per Mn higher. The list leaves out further states, from +82 up."], "run_times": {"this_calculation": ["The learned potential PET-OMat, finite-difference Hessian to precondition DFT's relaxation, 4 runs: from 9 s to 14 s (both of those: 12 atoms) on 4 vCPUs (AMD EPYC), summing to 45 s."]}}], "run_times": {"relaxation_and_ground_state": ["The learned potential PET-OMat, first guess at the structure, which DFT may not use (6 atoms): 8 s on 4 vCPUs (Intel Xeon).", "Our DFT code, r²SCAN single point, 2 runs (6 atoms, spin-polarised): 15 s (120 k-points) and 46 s (512 k-points, light settings) on 4 vCPUs (AMD EPYC).", "Our DFT code, r²SCAN relaxation, 2 runs (spin-polarised, 5 steps): 14 s (6 atoms, 480 k-points) and 23 s (12 atoms, 245 k-points) on 16 vCPUs.", "Our DFT code, r²SCAN single point, 5 runs (spin-polarised): from 15 s (6 atoms, 512 k-points, light settings) to 27 s (6 atoms, 972 k-points) on 4 vCPUs (AMD EPYC), summing to 91 s.", "Our DFT code, r²SCAN single point, 6 runs (spin-polarised): from 9 s (12 atoms, 288 k-points, light settings) to 27 s (12 atoms, 486 k-points) on 16 vCPUs (AMD EPYC), summing to 99 s.", "Our DFT code, r²SCAN single point with band energies (6 atoms, 972 k-points, bands at 375 k-points, spin-polarised): 16 s on 16 vCPUs (AMD EPYC).", "Our DFT code, r²SCAN single point with density of states (6 atoms, 256 k-points, 2,048-point k-mesh for the density of states, spin-polarised): 13 s on 16 vCPUs (AMD EPYC).", "Our DFT code, r²SCAN+SOC single point with density of states (6 atoms, 256 k-points, 2,048-point k-mesh for the density of states): 27 s on 16 vCPUs (AMD EPYC).", "Together these used 62 vCPU-minutes."]}}